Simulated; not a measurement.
{"series": "Core levels after a step on bare Ge(100), with buckled dimers (p(2×2)): TiL₄ dissociates at its bond to L", "what_changes": "the ligand L", "about": "These values are gathered from the members' own records, and the series may have further members that aren't given here. A pair of members is compared in the methods that have both. The methods disagree on it if two put it in opposite orders, each by more than any stated margin, and it's otherwise too close to tell if one is within that margin. Signs are counted likewise. A percentage is null where the mean size is within the margin. Agreement between methods doesn't show that they're right.", "quantities": [{"quantity": "Ti 2p3/2 binding energy from the clean face's vacuum level, in eV", "methods_and_checks": ["Plane-wave PAW DFT in VASP 6.6.1, as the difference of total energies with and without a core hole, corrected on a surface for the hole's periodic images. Each functional takes the same structure, which r²SCAN+rVV10 in our DFT code relaxed, mostly from a learned potential's proposal. Each element's binding energies are tied to one measured line, so the functionals' agreement on their size shows little, and it's their changes between members that test them. The runs have a frozen core, and on our test molecules r²SCAN's 2p shifts of Al, Si, P and S were on average 6 to 7% larger than all-electron PySCF's, by up to 0.6 eV, and some metals' were off by as large a share or more. A small shift whose initial- and final-state parts nearly cancel can be off by a larger one. A member with unlike atoms of an element gives the sort that its note names. Unless the quantity names an element, that atom can be of another element from one member to the next, as the one that binds comes first. Outside metals each face has its own zero, its vacuum level, so a change of binding energy between faces includes that of their potentials, and spectra wouldn't show it as it stands. Members can differ in their site and coverage, and their own records have the known errors."], "members": [{"member": "Cl", "note": "2p3/2 of Ti in Cl3Ti, bonded to 3 Cl, and to 2 Ge of the surface; its own record has a doubt; its sort is unchecked against measurements. Its energy was slow to settle, probably as electrons drifted into a level that the hole pulls down, so every functional's value may include some or all of that transfer.", "r²SCAN": 460.61, "HSE06": 460.39, "PBEsol": 460.31}, {"member": "NMe₂", "note": "2p3/2 of Ti in C6H18N3Ti, bonded to 3 N, and to 2 Ge of the surface; its own record has a doubt; its sort is unchecked against measurements. Its energy was slow to settle, probably as electrons drifted into a level that the hole pulls down, so every functional's value may include some or all of that transfer.", "HSE06": 460.25, "PBEsol": 460.13}]}, {"quantity": "shift from the substrate's own line, of a surface atom that the species has changed, in eV", "methods_and_checks": ["Plane-wave PAW DFT in VASP 6.6.1, as the difference of total energies with and without a core hole, corrected on a surface for the hole's periodic images. Each functional takes the same structure, which r²SCAN+rVV10 in our DFT code relaxed, mostly from a learned potential's proposal. Each element's binding energies are tied to one measured line, so the functionals' agreement on their size shows little, and it's their changes between members that test them. The runs have a frozen core, and on our test molecules r²SCAN's 2p shifts of Al, Si, P and S were on average 6 to 7% larger than all-electron PySCF's, by up to 0.6 eV, and some metals' were off by as large a share or more. A small shift whose initial- and final-state parts nearly cancel can be off by a larger one. A member with unlike atoms of an element gives the sort that its note names. Unless the quantity names an element, that atom can be of another element from one member to the next, as the one that binds comes first. Outside metals each face has its own zero, its vacuum level, so a change of binding energy between faces includes that of their potentials, and spectra wouldn't show it as it stands. Members can differ in their site and coverage, and their own records have the known errors."], "members": [{"member": "Cl", "note": "3d5/2 of surface Ge bonded to 3 Ge, and to Cl of the species; its sort is unchecked against measurements", "r²SCAN": 0.41, "HSE06": 0.47, "PBEsol": 0.36}, {"member": "NMe₂", "note": "3d5/2 of surface Ge bonded to 3 Ge, and to N of the species; its sort is unchecked against measurements", "r²SCAN": 0.08, "HSE06": 0.1, "PBEsol": 0.05}], "agreement": {"margin": 0.1, "all methods": {"on_each_member's_sign": {"agree": 1, "disagree": 0, "too_close_to_tell": 1}, "on_each_pair's_order": {"agree": 1, "disagree": 0}}, "HSE06 against r²SCAN": {"on_each_member's_sign": {"agree": 1, "disagree": 0, "too_close_to_tell": 1}, "on_each_pair's_order": {"agree": 1, "disagree": 0}, "mean_difference": 0.04, "mean_absolute_difference_as_percent_of_the_mean_size": 16.3, "mean_absolute_difference_in_changes_between_members_as_percent_of_their_mean_size": 12.1}, "PBEsol against r²SCAN": {"on_each_member's_sign": {"agree": 1, "disagree": 0, "too_close_to_tell": 1}, "on_each_pair's_order": {"agree": 1, "disagree": 0}, "mean_difference": -0.04, "mean_absolute_difference_as_percent_of_the_mean_size": 16.3, "mean_absolute_difference_in_changes_between_members_as_percent_of_their_mean_size": 6.1}}}]}